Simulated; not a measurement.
{"formula": "CsCuPdF5", "space_group": "Imma", "property": "orbital make-up of the electronic states", "method": {"name": "r²SCAN+U (U = 3 eV on Cu), with Löwdin's projections of the states", "program": "our DFT code", "known_error": "In our tests on eleven compounds of Cr to Ni, VASP's U, which acts on other orbitals than our DFT code's, gave the d states 1 to 9 points more of the valence edge, in one made the lowest empty state another band's, and moved the d states' centre up by up to 0.4 eV and the anion's p down by up to 0.6 in the five where those were compared, while another choice of orbitals often changes a share by 10 to 60% of itself."}, "notes": ["Our DFT code projects the states on free atoms' orbitals, made orthogonal by Löwdin's method, and our own script averages over energy, so counts and shares are approximate.", "A shell's centre is the mean energy of the middle 80% of its filled states, over all its element's atoms, and its marks are the means around their 10% and 90% points. Its count includes its share of the bonds, so a formally empty shell has one too.", "What a shell has below the lowest energy that is counted, as in the 2s bands of N, O and F, is left out, so its count can be short.", "Energies are from the valence-band top, and states are counted down to −12 eV, or −17 for Cs 5p. A shell may have gaps between its marks, so its centre is a mean and needn't be a level. Weight in a distant band can pull a mark far out, and the centre too.", "The U lowers the filled states of the shell that it acts on and raises the empty ones, so these figures depend on its size.", "The shares of the highest filled and the lowest empty state are means over any states that are degenerate with them. Those within 0.3 eV can differ, since a flatter band nearby can outweigh that state.", "The rest of the states lies in shells that aren't named, such as most elements' outer s, or in no orbital, as between the atoms. Most metals' empty p shells aren't projected on, so their neighbours' counts and shares take in part of that weight.", "The empty d shell of Cs isn't projected on, so the other atoms' shares take in part of that weight.", "These states are calculated without spin–orbit coupling, which would split Cs 5p.", "The remaining notes are on the crystal's structure and ground state.", "In our tests on five chlorides and bromides, the gap in r²SCAN with a U was up to 1.5 eV too narrow. We have tested no fluoride, whose gap may be several eV too narrow.", "r²SCAN+U can choose the wrong magnetic order, or give one to a crystal that really has none.", "Where Cu is beyond divalent, the gap and the moments can be false: r²SCAN with a U gave both to LaCuO₃, whose films are paramagnetic metals (Wang et al., arXiv:2504.07369, 2025)."], "caution": "The crystal's structure or ground state is in some doubt; see the notes after the results.", "values": {"filled_shells": {"Cs 5p": {"electrons_per_atom": 6.0, "centre_eV": -7.21, "lower_mark_eV": -7.6, "upper_mark_eV": -5.5}, "Cu 3d": {"electrons_per_atom": 9.1, "centre_eV": -4.67, "lower_mark_eV": -6.9, "upper_mark_eV": -2.7}, "Pd 4d": {"electrons_per_atom": 8.4, "centre_eV": -2.0, "lower_mark_eV": -6.0, "upper_mark_eV": -0.7}, "F 2p": {"electrons_per_atom": 5.7, "centre_eV": -4.79, "lower_mark_eV": -6.9, "upper_mark_eV": -2.8}}, "shares_within_0.3_eV_of_the_valence_band_top_percent": {"Pd 4d": 82, "F 2p": 10, "Cu 3d": 1, "the rest": 7}, "shares_within_0.3_eV_of_the_conduction_band_bottom_percent": {"Cu 3d": 67, "F 2p": 16, "Pd 4d": 12, "the rest": 5}, "shares_of_the_highest_filled_state_percent": {"Pd 4d": 80, "F 2p": 12, "Cu 3d": 1, "the rest": 6}, "shares_of_the_lowest_empty_state_percent": {"Cu 3d": 54, "Pd 4d": 23, "F 2p": 16, "the rest": 7}}, "structure": {"cell": {"a": 6.719, "b": 7.315, "c": 10.791}, "sites": [["Cs", "4e", 0, 0.25, 0.6066], ["Cu", "4a", 0, 0, 0], ["Pd", "4c", 0.25, 0.25, 0.25], ["F", "4e", 0, 0.25, 0.9412], ["F", "16j", 0.2282, 0.0597, 0.1218]], "relaxed_in": "r²SCAN+U (U = 3 eV on Cu)", "starting_structure": "a calculated one, made by putting other elements into a structure from the Materials Project or the Crystallography Open Database and relaxing it with the learned potential PET-OMat"}, "ground_state": {"method": "r²SCAN+U", "program": "our DFT code", "energy_above_hull_meV_per_atom": 10, "magnetic_order": "antiferromagnetic"}, "notes_on_the_results": {"notes": ["The highest energy at which Cs 5p holds most of the states is −7.08 eV, with no empty range between that and the next filled states.", "The remaining notes are on the crystal's structure and ground state.", "The electrons with a U may settle in several states, and this is the lowest that a search found in this cell."]}, "run_times": {"this_property": ["Our DFT code, r²SCAN+U single point with density of states (16 atoms, 6×6×6 k-mesh, 11×11×11 k-mesh for the density of states, spin-polarised): 2.9 min on 16 vCPUs (Intel Xeon)."]}}